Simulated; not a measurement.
{"formula": "CsGdHgSe3", "space_group": "Cmcm", "property": "relaxed structure and ground state", "method": {"name": "PBEsol", "program": "dft", "in_general": "The crystal is relaxed with density functional theory in a plane-wave PAW code, using PBEsol, a GGA functional, with spin. DFT starts from a learned potential's guess (PET-MAD or PET-OMat) where that lies near the starting structure, and from the starting structure too where the guess goes far. A few collinear magnetic orders are tried wherever a moment survives, and the relaxation keeps the starting symmetry unless such an order lowers it. All this is at 0 K, for perfectly ordered crystals, without zero-point energy, spin–orbit coupling, a Hubbard U or long-range dispersion forces."}, "values": {"volume_Å3_per_atom": 30.81, "density_g_per_cm3": 6.54, "formation_energy_eV_per_atom": -1.266, "band_gap_eV": 1.39, "least_direct_gap_eV": 1.4, "magnetic_order": "antiferromagnetic", "net_spin_moment_μB_per_formula_unit": 0.0, "largest_atomic_spin_moment_μB": 6.88}, "structure": {"cell": {"a": 4.243, "b": 15.867, "c": 10.985}, "sites": [["Cs", "4c", 0, 0.2537, 0.25], ["Gd", "4a", 0, 0, 0], ["Hg", "4c", 0, 0.5432, 0.25], ["Se", "4c", 0, 0.9366, 0.25], ["Se", "8f", 0, 0.3785, 0.543]], "relaxed_in": "PBEsol", "starting_structure": "a measured one from the Crystallography Open Database", "before_relaxation": {"space_group": "Cmcm", "cell": {"a": 4.276, "b": 15.877, "c": 11.114}, "sites": [["Cs", "4c", 0, 0.2566, 0.25], ["Gd", "4a", 0, 0, 0], ["Hg", "4c", 0, 0.546, 0.25], ["Se", "4c", 0, 0.9392, 0.25], ["Se", "8f", 0, 0.3772, 0.544]]}}, "measured": ["Measured at 153 K: a = 4.276 Å, b = 15.877 Å and c = 11.114 Å (Mitchell et al., Inorganic Chemistry, 2003; COD 4313801). The relaxed volume is 2.0% smaller. In the measured cell, the relaxed fractional coordinates put every atom within 0.05 Å of its measured place."], "notes_on_the_results": {"notes": ["Relaxed CsGdHgSe₃: space group Cmcm, 12 atoms in the primitive cell, 30.81 Å³ per atom, 6.54 g/cm³", "Neighbours: Cs has 8 Se (2 at 3.60, 4 at 3.75 and 2 at 3.78 Å). Gd has 6 Se (4 at 2.91 and 2 at 2.92 Å) [GdSe₆ octahedron, angles 86 to 94°]. Hg has 4 Se (2 at 2.59 and 2 at 2.71 Å) [HgSe₄ tetrahedron, angles 103 to 123°]. Se1 has 2 Hg at 2.71 Å, 2 Gd at 2.92 Å and 2 Cs at 3.60 Å. Se2 has 1 Hg at 2.59 Å, 2 Gd at 2.91 Å and 3 Cs (2 at 3.75 and 1 at 3.78 Å). The shortest Gd–Hg distance is 3.54 Å and Cs–Hg 3.96 Å.", "Formation energy: −1.266 eV per atom, from bcc Cs (space group Im-3m), hcp Gd (space group P6_3/mmc, antiferromagnetic in PBEsol, unlike the real metal), solid Hg (space group R-3m) and trigonal Se (space group P3_121).", "Magnetism: antiferromagnetic, with no net moment. Spins are opposed in all of the Gd–Gd pairs at 4.24 Å and in all at 5.49 Å. The spins form alternating (112) layers, 3.3 Å apart. The moments within atomic spheres, whose radii are about 0.4 of each atom's shortest bond and so grow with it, are Gd ±6.88 μB.", "This is the lowest state found from nine collinear starts. On the structure relaxed from parallel spins, rougher runs with fewer k-points give the states these energies in meV per Gd, by the share of Gd–Gd pairs that are opposed: this order (all at 4.24 Å, all at 5.49 Å and half at 8.21 Å), −5.3; all at 4.24 Å, half at 5.49 Å and half at 8.21 Å, −4.5; all at 4.24 Å, none at 5.49 Å and half at 8.21 Å, −3.6; none at 4.24 Å, all at 5.49 Å and none at 8.21 Å, −2.0; parallel, 0. With the full k-points, and relaxed only where that promised a gain, this state lies 4.5 meV per Gd below parallel spins. Relaxing this order promised next to no gain, so its structure is the one to which the parallel start relaxed. The list leaves out further states, from −2.0 up.", "Band gap (PBEsol): 1.39 eV, indirect. The least direct gap is 1.40 eV. That is in the zone of the magnetic cell, which is twice as large as the crystal's primitive cell and folds its bands."]}, "run_times": {"this_calculation": ["PBEsol single point, 15 runs (spin-polarised): from 11 s (12 atoms, 20 k-points, light settings) to 37 s (12 atoms, 120 k-points) on 4 vCPUs (Intel Xeon), summing to 5.1 min.", "PBEsol single point (24 atoms, 72 k-points, spin-polarised): 54 s on 16 vCPUs (Intel Xeon).", "PBEsol relaxation (12 atoms, 24 k-points, spin-polarised, 6 steps): 36 s on 4 vCPUs (Intel Xeon).", "PBEsol single point with band energies, 2 runs (24 atoms, 72 k-points, spin-polarised): 27 s (bands at 19 k-points) and 3.7 min (bands at 50 k-points) on 16 vCPUs.", "Together these used 1.7 vCPU-hours."]}}